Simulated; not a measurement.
{"formula": "LaVSn3", "space_group": "P6_3/mmc", "property": "altermagnetism and spin splitting", "method": {"name": "r²SCAN", "program": "dft", "known_error": "Its classing of a given order agreed with a second analysis for all 137 antiferromagnets in our tests, and r²SCAN overstated the largest splitting by 40% in the one metal that we set against photoemission (Yang et al., arXiv:2405.12575)."}, "notes": ["The remaining notes are on the crystal's structure and ground state.", "r²SCAN can give a metal moments that are too large, or that the real one lacks, and can choose the wrong order."], "structure": {"cell": {"a": 6.883, "c": 6.096}, "sites": [["La", "2c", "1/3", "2/3", 0.25], ["V", "2a", 0, 0, 0], ["Sn", "6h", 0.8085, 0.617, 0.25]], "relaxed_in": "r²SCAN", "starting_structure": "a guess, made by putting other elements into another crystal's structure, and relaxing or resizing it with learned potentials"}, "values": {"is_altermagnet": true, "largest_spin_moment_within_a_sphere_μB": 2.01, "wave_type": "g", "mean_splitting_in_the_top_1_eV_of_filled_states_eV": 0.053, "mean_splitting_in_the_bottom_1_eV_of_empty_states_eV": 0.05, "largest_splitting_in_those_filled_states_eV": 0.318, "largest_spin_polarisation_of_a_current_percent": 0, "is_clearly_below_other_sorts_of_order": null, "best_other_order_less_best_altermagnet_meV_per_magnetic_atom": 74}, "ground_state": {"method": "r²SCAN", "program": "dft", "energy_above_hull_meV_per_atom": 33, "magnetic_order": "antiferromagnetic"}, "notes_on_the_results": {"notes": ["In the calculated order, spins are opposed in all of the V–V pairs at 3.05 Å. The real crystal's pattern can be another.", "It is an altermagnet, of g-wave type. No translation or inversion takes one spin's atoms to the other's, but a sixfold screw rotation does. So the two spins' bands are split, with a sign that changes across four surfaces through Γ. Of the orders that were searched, the best that isn't an altermagnet lies 74 meV per V higher. That compares the best order of each sort on the structure and k-points of the search's rougher runs, and so leaves out what each gains by relaxing. An order that alternates from cell to cell is no altermagnet. For each of the 3 distinct ways to double the cell, the one that is most like this order was also run, with no atom moved from this order's own relaxed structure. The lowest of those, which alternates across the (100) planes, lies 82 meV per V higher. The energy that is given for the best other order counts the lowest of the doubled cells too.", "The splittings leave out spin–orbit coupling, and are between each band and the same band of the other spin at its k-point. A mean splitting is over a mesh of 251 k-points that is skewed to keep off the planes where symmetry allows no splitting. The largest splitting found in the top 1 eV of the filled states is 0.32 eV, between −0.76 and −0.44 eV from the Fermi level, at a point near k = (0.33, 0, 0.18). Bands are paired in order of energy, which understates a splitting where they cross. By its symmetry, a current is unpolarised in every direction. Here k is in the reciprocal axes of the conventional cell."]}, "run_times": {"this_property": ["r²SCAN single point with band energies (10 atoms, 392 k-points, bands at 125 k-points, spin-polarised): 27 s on 16 vCPUs (Intel Xeon).", "r²SCAN single point (10 atoms, 6×6×6 k-mesh, spin-polarised): 41 s on 4 vCPUs (Intel Xeon).", "r²SCAN single point, 3 runs (20 atoms, 108 k-points, spin-polarised): 17 to 50 s each on 16 vCPUs, summing to 86 s.", "Together these used 33 vCPU-minutes."]}}